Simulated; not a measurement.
{"formula": "C8H8N2Se", "space_group": "P2_1/c", "property": "relaxed structure and formation energy", "method": {"name": "r²SCAN+rVV10", "program": "dft", "known_error": "On molecular and organic crystals with hydrogen in our tests, none with a Hubbard U, it put 14 formation energies 0.1 eV per atom below their measured enthalpies, and made volumes 5% too small, on average. Its competing phases and elements may have used any of our builds. Put on one zero, their energies agreed within 0.13 meV per atom in nine of ten, but about one magnetic run in fifty ended in another state."}, "notes": ["The hull is built from a list of measured and predicted phases of these elements, in the same method. Most of those were relaxed by a learned potential and then loosely by DFT, which in a few left the potential's cell as it was.", "The formation energy leaves out zero-point energy, which matters with so much hydrogen, and in our tests those of compounds rich in N–H bonds lay 0.06 to 0.19 eV per atom below their measured enthalpies.", "The cohesive energy is relative to free atoms, and not to free molecules.", "An organic compound can lie far above the hull and still keep, since its bonds change only over high barriers.", "The groups are judged by their atoms' distances, and leave out bonds to metals.", "A label such as C1 counts that element's sites, in the structure's order.", "The formation energy is relative to graphite, H₂ molecules, N₂ molecules and trigonal Se.", "Our list of phases has no other structure of this formula, so none was compared.", "In a crystal of molecules, the gap in r²SCAN+rVV10 was typically 35 to 45% narrower than by G₀W₀ in our tests."], "structure": {"cell": {"a": 9.849, "b": 5.831, "c": 15.737, "beta": 122.02}, "sites": [["C", "4e", 0.0052, 0.0965, 0.4068], ["C", "4e", 0.0553, 0.1798, 0.2032], ["C", "4e", 0.0938, 0.7263, 0.3819], ["C", "4e", 0.1234, 0.5693, 0.9356], ["C", "4e", 0.1443, 0.5479, 0.1766], ["C", "4e", 0.1731, 0.1551, 0.7315], ["C", "4e", 0.403, 0.5425, 0.3012], ["C", "4e", 0.4152, 0.1704, 0.3817], ["H", "4e", 0.0275, 0.2533, 0.4493], ["H", "4e", 0.0778, 0.0214, 0.2446], ["H", "4e", 0.1888, 0.6002, 0.4083], ["H", "4e", 0.2403, 0.5401, 1.0023], ["H", "4e", 0.313, 0.692, 0.6952], ["H", "4e", 0.3268, 0.0635, 0.3843], ["H", "4e", 0.4848, 0.0659, 0.3605], ["H", "4e", 0.4945, 0.2536, 0.9553], ["N", "4e", 0.2879, 0.6652, 0.2226], ["N", "4e", 0.332, 0.1487, 0.8094], ["Se", "4e", 0.3839, 0.1167, 0.1193]], "relaxed_in": "r²SCAN+rVV10", "before_relaxation": {"source": "a measured one from the Crystallography Open Database", "space_group": "P2_1/c", "cell": {"a": 9.943, "b": 5.847, "c": 16.111, "beta": 122.56}, "sites": [["C", "4e", 0.0018, 0.0978, 0.4068], ["C", "4e", 0.0556, 0.189, 0.2044], ["C", "4e", 0.0921, 0.7339, 0.3799], ["C", "4e", 0.12, 0.5648, 0.934], ["C", "4e", 0.1467, 0.5505, 0.1761], ["C", "4e", 0.1744, 0.1494, 0.7315], ["C", "4e", 0.4049, 0.5457, 0.3], ["C", "4e", 0.4139, 0.1817, 0.3827], ["H", "4e", 0.0217, 0.235, 0.4432], ["H", "4e", 0.0745, 0.0539, 0.2419], ["H", "4e", 0.1759, 0.626, 0.4014], ["H", "4e", 0.223, 0.5389, 0.991], ["H", "4e", 0.3113, 0.7013, 0.7005], ["H", "4e", 0.3352, 0.0919, 0.3876], ["H", "4e", 0.4726, 0.081, 0.3644], ["H", "4e", 0.4886, 0.2467, 0.9464], ["N", "4e", 0.2913, 0.666, 0.2213], ["N", "4e", 0.333, 0.1429, 0.8086], ["Se", "4e", 0.3826, 0.1202, 0.1214]]}}, "values": {"formation_energy_eV_per_atom": -0.037, "energy_above_hull_meV_per_atom": 157, "cohesive_energy_eV_per_atom": 4.91, "band_gap_eV": 3.2, "gap_is_direct": false, "least_direct_gap_eV": 3.23, "density_g_per_cm3": 1.83, "volume_Å3_per_atom": 10.08, "magnetic_order": "none", "covalent_groups_of_non_metals_per_formula_unit": {"C8H8N2Se": 1}, "dimensions_of_bonding": 0, "is_polar": false, "nearest_neighbours_Å": {"H–N": 1.03, "C–H": 1.08, "C–N": 1.36, "C–Se": 1.84}, "neighbours": {"C1, C2, C3 and C4": "1 H at 1.08 Å and 2 C at 1.39 to 1.40 Å (C–C–C 117 to 122°)", "C5 and C6": "1 N at 1.38 Å and 2 C at 1.39 to 1.40 Å", "C7": "2 N at 1.36 Å (107° apart) and 1 Se at 1.84 Å", "C8": "3 H at 1.09 Å and 1 N at 1.45 Å", "H1, H2, H3, H4, H6, H7 and H8": "1 C at 1.08 to 1.09 Å", "H5": "1 N at 1.03 Å, facing 1 Se at 2.46 Å (N–H···Se 173°)", "N1": "1 H at 1.03 Å and 2 C at 1.36 and 1.38 Å (C–N–C 110°)", "N2": "3 C (1 at 1.36, 1 at 1.38 and 1 at 1.45 Å)", "Se": "1 C at 1.84 Å"}, "lowest_mixture_of_other_formulas": [{"formula": "C", "share_of_atoms": 0.4}, {"formula": "NH3", "space_group": "P2_13", "share_of_atoms": 0.337, "formation_energy_eV_per_atom": -0.365, "structure_is_from": "the Materials Project"}, {"formula": "(NH4)2Se5", "space_group": "P2_1/c", "share_of_atoms": 0.158, "formation_energy_eV_per_atom": -0.278, "structure_is_by_analogy": true}, {"formula": "CH4", "space_group": "I-43m", "share_of_atoms": 0.105, "formation_energy_eV_per_atom": -0.258, "structure_is_from": "the Materials Project"}], "energy_above_that_mixture_meV_per_atom": 157}, "measured": ["Measured at 100 K: a = 9.943 Å, b = 5.847 Å, c = 16.111 Å and β = 122.56° (Mammadova et al., Acta Crystallographica E, 2012; COD 2234771). The relaxed volume is 2.9% smaller. In the measured cell, the relaxed fractional coordinates put every atom but H within 0.08 Å of its measured place, and every H within 0.20 Å. A measured place of H is often rough, above all where it was found with X-rays, which hardly see H and put it too near the atom that it is bonded to."], "notes_on_the_results": {"notes": ["DFT reaches this structure both by itself and after a learned potential has taken the relaxation's first steps. No distortion of lower symmetry was looked for, except any that an order of spins or orbitals brings, so the crystal may be unstable against one.", "The strongest bonds, judged by their lengths, form separate C₈H₈N₂Se groups, and the shortest contact between those is H–H at 2.41 Å. Between atoms other than H it is C–C at 3.19 Å.", "No moments survive from a start with parallel spins.", "The band gap is indirect, from a point near k = (0.17, 0, −0.5) to a point near k = (0.51, 0.27, −0.05). The least direct gap lies at the zone-boundary point k = (0.5, 0, 0). Here k is in the reciprocal axes of the conventional cell."]}, "run_times": {"relaxation_and_ground_state": ["The learned potential PET-MAD, first guess at the structure, which DFT may not use (76 atoms): 40 s on 4 vCPUs (AMD EPYC).", "r²SCAN+rVV10 single point, 2 runs (76 atoms, 12 k-points, spin-polarised): 19 to 39 s each on 16 vCPUs (Intel Xeon).", "r²SCAN+rVV10 relaxation, 4 runs (76 atoms): from 16 s (8 k-points, 4 steps) to 72 s (8 k-points, 13 steps) on 16 vCPUs (Intel Xeon), summing to 3.1 min.", "r²SCAN+rVV10 single point with band energies, 3 runs (76 atoms, 12 k-points): from 27 s (bands at 25 k-points) to 48 s (bands at 45 k-points) on 16 vCPUs (Intel Xeon), summing to 1.8 min.", "Together these used 98 vCPU-minutes."]}}